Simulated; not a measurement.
{"formula": "KNaCd3O4", "space_group": "Cm", "property": "spin–orbit splittings at the band edges", "method": {"name": "r²SCAN with spin–orbit coupling", "program": "dft", "known_error": "In our tests on 11 semiconductors with no atom heavier than tellurium, r²SCAN's split-off energies were typically 5% under the measured ones (in Carrier and Wei, arXiv:cond-mat/0403409), while its gaps are usually too narrow, and its spin splittings have had only one test against measurement (Sakano et al., arXiv:1205.3005)."}, "notes": ["The bands, and so the gap, were made self-consistent with spin–orbit coupling, with no atom moved.", "The remaining notes are on the crystal's structure and ground state.", "The gap of an oxide of Zn, Cd, In or tetravalent Sn in r²SCAN is often half the real one."], "caution": "Some of these results are doubtful; see the notes after them.", "values": {"r²SCAN_gap_without_the_coupling_eV": 0.83, "r²SCAN_gap_with_the_coupling_eV": 0.83, "valence_top_at": "Γ", "conduction_bottom_at": "Γ", "valence_spin_splitting_meV": 0, "valence_spin_splitting_coefficient_α_eV_Å": 0.08, "conduction_spin_splitting_meV": 0, "conduction_spin_splitting_coefficient_α_eV_Å": "under 0.05"}, "structure": {"cell": {"a": 12.471, "b": 3.63, "c": 9.003, "beta": 132.45}, "sites": [["K", "2a", 0, 0, 0], ["Na", "2a", 0.1897, 0, 0.8315], ["Cd", "2a", 0.3976, 0, 0.5898], ["Cd", "2a", 0.6371, 0, 0.4558], ["Cd", "2a", 0.8221, 0, 0.186], ["O", "2a", 0.2391, 0, 0.6358], ["O", "2a", 0.4168, 0, 0.1686], ["O", "2a", 0.6056, 0, 0.8822], ["O", "2a", 0.7958, 0, 0.3999]], "relaxed_in": "r²SCAN", "starting_structure": "a calculated one, made by putting other elements into a structure from the Materials Project or the Crystallography Open Database and relaxing it with the learned potential PET-OMat"}, "ground_state": {"method": "r²SCAN", "program": "dft", "energy_above_hull_meV_per_atom": 19, "magnetic_order": "none"}, "notes_on_the_results": {"notes": ["r²SCAN's gap with the coupling, 0.83 eV, is well under HSE06's with spin–orbit coupling, 1.73, which can make the spin splittings many times too large.", "Without the coupling, neither edge is a threefold level that lies clear of the other bands, so no split-off energy is given.", "Spins at the valence edge: the band's two branches lie within 1 meV of each other. Near Γ they part by 2αk, with a linear coefficient α of 0.08 eV Å along [0 1 0] and next to nothing across it. The spins keep mostly to one axis, roughly along [0 0 1]. Their component along it makes up 93% of their squared length, with each direction of k weighted by its splitting squared. Rashba's pattern makes up 71% of the spins' squared length, with the same weights.", "Spins at the conduction edge: the band's two branches lie within 1 meV of each other. Near Γ they have no splitting that is linear in k, or one with a coefficient under 0.05 eV Å. The fit gives about 0.028, which is too small to be resolved here."]}, "run_times": {"this_property": ["r²SCAN+SOC single point with band energies (9 atoms, 120 k-points, with a search for the band edges over many further k-points): 33 s on 16 vCPUs (Intel Xeon)."]}}